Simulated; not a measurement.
{"formula": "Ba2AuTe2F2", "space_group": "P-4m2", "property": "optical response and colour of a metal", "method": {"name": "r²SCAN+rVV10", "program": "dft", "known_error": "In our tests on 21 metals, its reflectance near 633 nm missed the measured one by 4 percentage points in the median, but by 19 to 28 in copper, TiN and AuAl₂, and in an earlier test by 38 in VN."}, "notes": ["The spectrum is that of independent particles, without local fields or spin–orbit coupling. The free electrons' damping isn't calculated, but taken as 0.1 eV. The transitions between bands are smeared by 0.1 eV, and their lifetimes, which would smooth peaks and dips, are left out.", "A reflectance is a flat surface's at normal incidence, and the colour is that of its mirror reflection in daylight. They and ε are means over polarisations. The film is free-standing and has that mean ε, and the sunlight is AM1.5G. The sphere is far smaller than the wavelength, and a value for a range is a mean over photon energy. The dip is the lowest clear local minimum from 390 to 750 nm, and its place is only rough.", "The lowest plasmon is taken as the first energy at which ε₁ rises through zero with an ε₂ under 2, or under 5 if that zero is sharp. The strongest peak of energy loss can lie far higher."], "structure": {"cell": {"a": 4.617, "c": 8.577}, "sites": [["Ba", "2g", 0, 0.5, 0.3423], ["Au", "1a", 0, 0, 0], ["Te", "2g", 0, 0.5, 0.8357], ["F", "1c", 0.5, 0.5, 0.5], ["F", "1d", 0, 0, 0.5]], "relaxed_in": "r²SCAN+rVV10", "starting_structure": "a calculated one from the Open Quantum Materials Database"}, "values": {"unscreened_plasma_energy_of_free_electrons_eV": 2.33, "least_unscreened_plasma_energy_over_polarisations_eV": 0.41, "polarisation_of_plasmon_and_onset": "across c", "lowest_plasmon_eV": 1.13, "interband_onset_eV": null, "width_of_clear_window_above_plasmon_eV": 0.47, "reflectance_percent": {"450 nm": 24, "550 nm": 16, "633 nm": 15, "650 nm": 16}, "permittivity_at_633_nm": {"ε1": 4.2, "ε2": 2.0}, "dip_in_reflectance": {"wavelength_nm": 600, "reflectance_percent": 15}, "interband_ε2": {"0.5 eV": 1.6, "0.75 eV": 0.34, "1 eV": 0.01, "1.25 eV": 0.2, "1.5 eV": 0.85, "2 eV": 1.6, "3 eV": 3.1, "5 eV": 7.1}, "colour_CIELAB": {"L*": 48, "a*": 2, "b*": -13, "C*": 13}, "sunlight_absorbed_by_an_opaque_piece_percent": 75, "daylight_through_a_10_nm_film_percent": 84, "width_of_hyperbolic_range_eV": 0.78, "absorption_of_a_small_sphere_in_water_um2_per_um3": {"400 to 700 nm": 4.8, "700 to 1350 nm": 8.1}, "mean_interband_ε2_from_800_to_2500_nm": 0.4}, "ground_state": {"method": "r²SCAN+rVV10", "program": "dft", "energy_above_hull_meV_per_atom": 57, "magnetic_order": "none"}, "notes_on_the_results": {"notes": ["The free electrons' plasma energy is 2.33 eV (2.8 across c and 0.4 along c). The plasmon is given for light polarised across c, where the crystal conducts best. With the transitions between bands, the lowest plasmon lies at 1.13 eV, where that polarisation's ε₁ rises through zero and ε₂, with the free electrons' part, is 0.58. By axis, the lowest plasmons are: 1.13 eV across c and none under 8 eV (a zero at 6.83 eV is too damped) along c.", "Up to 8 eV, the mean ε₂ of the transitions between bands has local peaks of 2.8 at 1.8 eV, 6.1 at 3.3 eV and 8.9 at 4.6 eV. For light polarised across c, the ε₂ of the transitions between bands is already over 1 at 0.3 eV, the lowest energy that is looked at, so no onset is given. But it falls under 1 higher up. Counting only energies below 5 eV, it stays there longest from 0.56 eV, and that stretch ends at 1.60 eV. It stays under 1 from the plasmon up to 1.60 eV, which is a clear window of 0.47 eV.", "At 633 nm, depending on the polarisation, it reflects 12% across c and 21% along c, a contrast of 9 points.", "Between 0.5 and 5 eV, a small sphere of it in water absorbs with its most prominent peak at 0.93 eV, where its cross-section for each volume is 67 μm² per μm³ and ε is −3.5 + 0.99i for the polarisation that absorbs most. The sphere's plasmon needs ε₁ near −3.5 and a small ε₂.", "From 0.3 eV, the lowest energy that is looked at, to 1.08 eV the crystal is hyperbolic: ε₁ is negative for one polarisation and positive for another, and in both larger in size than ε₂. The loss matters least at 0.80 eV, where ε is −7.4 + 1.7i across c and 5.6 + 0.16i along c. Its upper end is set by the negative ε₁, and just beyond it ε is −0.54 + 0.63i across c."]}, "run_times": {"this_property": ["r²SCAN+rVV10 single point with independent-particle optics (7 atoms, 384 k-points, 192-point k-mesh for the optics, 104 bands, k·p interpolation between the k-points): 75 s on 4 vCPUs (AMD EPYC)."]}}